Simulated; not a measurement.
{"formula": "Cr2SnTe4", "space_group": "Fd-3m", "property": "band gap", "method": {"name": "HSE06, without phonons or spin–orbit coupling", "program": "dft", "known_error": "In our tests HSE06 left no gap in two magnets that are measured to have one of about 1 eV or more."}, "notes": ["The calculation keeps the crystal's symmetry, so it could miss a gap that needs orbitals or charges to order, or atoms to pair.", "The remaining notes are on the crystal's structure and ground state.", "r²SCAN+rVV10 can give a metal moments that are too large, or that the real one lacks, and can choose the wrong order."], "structure": {"origin_choice": 2, "cell": {"a": 11.86}, "sites": [["Cr", "16c", 0, 0, 0], ["Sn", "8b", 0.375, 0.375, 0.375], ["Te", "32e", 0.233, 0.233, 0.233]], "relaxed_in": "r²SCAN+rVV10", "starting_structure": "a calculated one from the Alexandria database"}, "values": {"band_gap_eV": 0.0}, "ground_state": {"method": "r²SCAN+rVV10", "program": "dft", "energy_above_hull_meV_per_atom": 92, "band_gap_eV": 0.0, "band_gap_with_spin_orbit_eV": 0.0, "magnetic_order": "ferromagnetic"}, "notes_on_the_results": {"notes": ["It isn't counted as a half-metal in HSE06: the minority spin has a gap of 0.85 eV, but the Fermi level lies at or beyond its lower edge."]}, "run_times": {"this_property": ["HSE06 single point with band energies, 2 runs (14 atoms, 4×4×4 k-mesh, bands at 5 k-points, spin-polarised): 2.1 to 4.7 min each on 32 vCPUs (Intel Xeon).", "PBEsol+U single point, 6 runs (14 atoms, 2×2×2 k-mesh, spin-polarised): 10 to 21 s each on 4 vCPUs (Intel Xeon), summing to 96 s.", "PBEsol+U search for the lowest filling of the orbitals (14 atoms, 2×2×2 k-mesh, spin-polarised, light settings): 2.0 min on 4 vCPUs (Intel Xeon).", "Together these used 3.9 vCPU-hours."]}}